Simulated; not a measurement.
{"formula": "K2SiF6", "space_group": "P6_3mc", "property": "Raman spectrum", "method": {"name": "harmonic modes at Γ, from force constants, Born charges and Raman tensors by perturbation theory in r²SCAN, with Placzek's formula for a powder's areas at 532 nm and 300 K, off resonance", "program": "The DFT code, with our own scripts for the modes, their symmetries and their areas", "known_error": "In our tests on 40 insulators, half of 110 measured Raman lines were met within 1.4%, and nine in ten within 7%; the line of largest area was the one that is measured strongest in 8 of 10 crystals (whose spectra we took from memory), and no efficiency was set against a measured one."}, "notes": ["Strongest means of largest area. Widths aren't calculated, and a narrow line may stand taller.", "Only a few kinds of bond are examined in naming a mode's motion, so it may also stretch others.", "Stability away from Γ wasn't calculated.", "The remaining notes are on the crystal's structure and ground state.", "The gap of a halide in r²SCAN is typically 25 to 35% too narrow, by our tests."], "values": {"lines_allowed_by_symmetry": 23, "strongest_line_cm-1": 649, "strongest_line_percent_of_area": 64, "strongest_line_efficiency_1e-9_per_cm_per_sr": 15, "total_efficiency_1e-9_per_cm_per_sr": 23, "lines": [{"frequency_cm-1": 60, "symmetry": "E2", "area_percent_of_strongest": "<1", "kinetic_energy_and_motion": "F 62%, K 24%; shifts SiF₆ groups"}, {"frequency_cm-1": 73, "symmetry": "E2", "area_percent_of_strongest": 2, "kinetic_energy_and_motion": "F 88%; turns SiF₆ groups"}, {"frequency_cm-1": 87, "symmetry": "E1", "area_percent_of_strongest": 2, "kinetic_energy_and_motion": "F 97%; turns SiF₆ groups"}, {"frequency_cm-1": 99, "symmetry": "A1", "area_percent_of_strongest": 4, "kinetic_energy_and_motion": "K 82%"}, {"frequency_cm-1": 118, "symmetry": "E2", "area_percent_of_strongest": 6, "kinetic_energy_and_motion": "K 87%"}, {"frequency_cm-1": 128, "symmetry": "E1", "area_percent_of_strongest": 2, "kinetic_energy_and_motion": "K 84%"}, {"frequency_cm-1": 137, "symmetry": "A1", "area_percent_of_strongest": 2, "kinetic_energy_and_motion": "K 82%"}, {"frequency_cm-1": 150, "symmetry": "E2", "area_percent_of_strongest": 2, "kinetic_energy_and_motion": "K 78%, F 19%"}, {"frequency_cm-1": 150, "symmetry": "E1", "area_percent_of_strongest": 2, "kinetic_energy_and_motion": "K 78%, F 19%"}, {"frequency_cm-1": 262, "symmetry": "E1", "area_percent_of_strongest": "<1", "kinetic_energy_and_motion": "F 100%; bends SiF₆ groups"}, {"frequency_cm-1": 267, "symmetry": "E2", "area_percent_of_strongest": "<1", "kinetic_energy_and_motion": "F 100%; bends SiF₆ groups"}, {"frequency_cm-1": 397, "symmetry": "A1", "area_percent_of_strongest": 5, "kinetic_energy_and_motion": "F 99%; bends SiF₆ groups"}, {"frequency_cm-1": 401, "symmetry": "E2", "area_percent_of_strongest": 9, "kinetic_energy_and_motion": "F 100%; bends SiF₆ groups"}, {"frequency_cm-1": 403, "symmetry": "E1", "area_percent_of_strongest": 6, "kinetic_energy_and_motion": "F 100%; bends SiF₆ groups"}, {"frequency_cm-1": 468, "symmetry": "A1", "area_percent_of_strongest": "<1", "kinetic_energy_and_motion": "F 81%, Si 19%; bends SiF₆ groups"}, {"frequency_cm-1": 473, "symmetry": "E2", "area_percent_of_strongest": 2, "kinetic_energy_and_motion": "F 94%; stretches Si–F antisymmetrically"}, {"frequency_cm-1": 476, "symmetry": "E1", "area_percent_of_strongest": 1, "kinetic_energy_and_motion": "F 81%, Si 19%; bends SiF₆ groups"}, {"frequency_cm-1": 478, "symmetry": "E2", "area_percent_of_strongest": "<1", "kinetic_energy_and_motion": "F 87%; bends SiF₆ groups"}, {"frequency_cm-1": 483, "symmetry": "E1", "area_percent_of_strongest": 9, "kinetic_energy_and_motion": "F 99%; stretches Si–F antisymmetrically"}, {"frequency_cm-1": 649, "symmetry": "A1", "area_percent_of_strongest": 100, "kinetic_energy_and_motion": "F 100%; stretches Si–F symmetrically"}, {"frequency_cm-1": 717, "symmetry": "E1", "area_percent_of_strongest": 1, "kinetic_energy_and_motion": "Si 62%, F 38%; stretches Si–F antisymmetrically"}, {"frequency_cm-1": 718, "symmetry": "A1", "area_percent_of_strongest": "<1", "kinetic_energy_and_motion": "Si 61%, F 39%; stretches Si–F antisymmetrically"}, {"frequency_cm-1": 727, "symmetry": "E2", "area_percent_of_strongest": "<1", "kinetic_energy_and_motion": "Si 63%, F 37%; stretches Si–F antisymmetrically"}], "optical_modes_by_where_symmetry_allows_them": {"Raman": "9E2", "Raman and infrared": "6A1 + 8E1", "neither Raman nor infrared": "2A2 + 7B1 + 2B2"}, "mean_electronic_permittivity": 1.91}, "structure": {"cell": {"a": 5.596, "c": 9.142}, "sites": [["K", "2a", 0, 0, 0], ["K", "2b", "1/3", "2/3", 0.2214], ["Si", "2b", "1/3", "2/3", 0.8393], ["F", "6c", 0.1887, 0.8113, 0.7351], ["F", "6c", 0.4756, 0.5244, 0.9479]], "relaxed_in": "r²SCAN", "starting_structure": "a measured one from the Crystallography Open Database"}, "ground_state": {"method": "r²SCAN", "program": "dft", "energy_above_hull_meV_per_atom": 0, "magnetic_order": "none"}, "notes_on_the_results": {"notes": ["In the vibration at 649 cm⁻¹, with the largest move of an atom taken as 0.1 Å, the first-order changes of length include +0.10 Å for Si–F (1.69 to 1.70 Å long) and −0.10 to 0.00 Å for K–F (2.78 to 3.03 Å long, and changing most at 2.82).", "For the three strongest lines, the sites with at least 15% of the kinetic energy are: F2 (51%) and F1 (49%) in the A1 line at 649 cm⁻¹; F2 (52%) and F1 (48%) in the E2 line at 401 cm⁻¹; F2 (62%) and F1 (37%) in the E1 line at 483 cm⁻¹. An element's sites are numbered in the structure's order.", "Polar modes are given at their transverse frequencies, with only the Raman area that is scattered within about 15 cm⁻¹ of those. Their longitudinal and oblique waves scatter at other frequencies, up to 802 cm⁻¹, and are left out of the lines, the total and the shares."]}, "run_times": {"this_property": ["r²SCAN DFPT Γ-point phonons, permittivity and Born charges with their ground state (18 atoms, 48 k-points, further k-points of its own for the field's response): 27 s on 16 vCPUs (AMD EPYC).", "r²SCAN DFPT Raman tensors and χ⁽²⁾ with their ground state (18 atoms, 18 k-points, 48-point k-mesh for the density and further k-points of its own for the field's response): 27 s on 16 vCPUs (AMD EPYC).", "Together these used 14 vCPU-minutes."]}}